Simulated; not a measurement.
{"formula": "V4O5F7", "space_group": "P1", "property": "magnetic ordering temperature, exchange couplings and magnons", "method": {"name": "r²SCAN+U (U = 1 eV on V) fit to collinear orders' energies, with a classical Monte Carlo", "program": "The DFT code and UppASD 6.0.2", "known_error": "On oxides and fluorides with a U it was mostly too low, and came within a quarter of the measured ordering temperature for 7 of 9 in our first test but only 1 of 11 in a second, where it gave 0.1 to 2 times the measured one, and it was far too high for a ferromagnetic iodide."}, "notes": ["These values belong to the calculated collinear order, which may well not be the real one, and another order would have others.", "The couplings are from the energies of collinear orders, with the relaxed crystal held. 26 runs were made, in cells of up to 32 atoms. The k-meshes have 24 to 60 points.", "The magnons are from linear spin-wave theory without anisotropy.", "The Curie–Weiss temperature is much rougher than an ordering temperature, and can have the wrong sign where couplings compete.", "A coupling's neighbours are the number of such pairs that an atom of its first site has, on average.", "With the same couplings, quantum spins S would have mean-field and Curie–Weiss temperatures (S + 1)/S times as large as these classical ones.", "With a U the couplings and magnons may still be too strong. Classical spins order too low, which can hide that in the temperature.", "An element's sites are numbered as they come in the structure.", "The remaining notes are on the crystal's structure and ground state.", "In our tests on five chlorides and bromides, the gap in r²SCAN with a U was up to 1.5 eV too narrow. We have tested no fluoride, whose gap may be several eV too narrow.", "r²SCAN+U can choose the wrong magnetic order, or give one to a crystal that really has none.", "A U can give moments to a compound with one d electron that really has none, as it does the metal SrVO₃, and VO₂, whose ions really pair."], "caution": "Some of these results are doubtful; see the notes after them.", "values": {"neel_temperature_K": 48, "mean_field_temperature_K": 198, "curie_weiss_temperature_K": 118, "model_keeps_the_order": true, "magnon_bandwidth_meV": 209, "fastest_magnon_speed_km_per_s": 7.0, "slowest_magnon_speed_km_per_s": 1.8, "mean_spins_with_what_they_induce_μB": {"V1": 1.0, "V3": 1.0, "V4": 1.0}, "chief_couplings": [{"pair": "V3–V4", "distance_Å": 3.51, "neighbours": 1, "spins": "parallel", "J_meV": 23.4}, {"pair": "V3–V4", "distance_Å": 3.53, "neighbours": 1, "spins": "parallel", "J_meV": 26.3}, {"pair": "V3–V4", "distance_Å": 3.72, "neighbours": 1, "spins": "parallel", "J_meV": 1.2}, {"pair": "V1–V4", "distance_Å": 3.68, "neighbours": 1, "spins": "opposed", "J_meV": -2.9}, {"pair": "V1–V4", "distance_Å": 3.82, "neighbours": 1, "spins": "opposed", "J_meV": -2.9}, {"pair": "V1–V3", "distance_Å": 4.87, "neighbours": 1, "spins": "opposed", "J_meV": 0.8}, {"pair": "V1–V3", "distance_Å": 5.1, "neighbours": 1, "spins": "parallel", "J_meV": 1.2}, {"pair": "V1–V1", "distance_Å": 5.14, "neighbours": 2, "spins": "parallel", "J_meV": -1.1}]}, "structure": {"cell": {"a": 5.141, "b": 5.249, "c": 8.841, "alpha": 106.07, "beta": 90.06, "gamma": 119.07}, "sites": [["V", "1a", 0, 0, 0], ["V", "1a", 0.2068, 0.5286, 0.7589], ["V", "1a", 0.456, 0.0182, 0.4888], ["V", "1a", 0.7378, 0.519, 0.2578], ["O", "1a", 0.0585, 0.3068, 0.8669], ["O", "1a", 0.0906, 0.7832, 0.8205], ["O", "1a", 0.0979, 0.805, 0.4114], ["O", "1a", 0.561, 0.301, 0.3681], ["O", "1a", 0.9531, 0.7884, 0.1122], ["F", "1a", 0.429, 0.2858, 0.0686], ["F", "1a", 0.4375, 0.3058, 0.6673], ["F", "1a", 0.47, 0.7862, 0.6158], ["F", "1a", 0.5869, 0.7973, 0.3211], ["F", "1a", 0.5841, 0.8001, 0.9048], ["F", "1a", 0.9288, 0.283, 0.5721], ["F", "1a", 0.9418, 0.304, 0.1607]], "relaxed_in": "r²SCAN+U (U = 1 eV on V)", "starting_structure": "a calculated one from the Materials Project"}, "ground_state": {"method": "r²SCAN+U", "program": "dft", "energy_above_hull_meV_per_atom": 12, "magnetic_order": "antiferromagnetic", "kind_of_order_is_decided_in_this_method": false}, "notes_on_the_results": {"notes": ["They are fitted to E = −Σ J e·e over pairs of unit vectors, so a positive J favours parallel spins. There are 16 couplings, out to 5.3 Å, which take in those of longer bonds. Of the couplings, 8 are too small to tell from none, and taken as none. The fit has no separate term for 4 bonds within that reach, the shortest at 5.27 Å, so their couplings are either missing or taken in by others. The fit misses the energies by 0.35 meV per spin, where those energies span 38 meV per spin. With only 8 of the couplings it misses by 0.48, so the others may be standing in for something else, and the results are rough.", "All of one atom's couplings add up to: V1 +3.95, V3 +51.2, V4 +56.7 meV. In such a sum each counts as positive where it favours this order. In the model, parallel spins lie 3.4 meV per spin above this order, with the structure held.", "In the model this order is stable against every small turn, so no spiral, canting or other order lies lower.", "Near its ordering temperature its more weakly coupled spins have lost most of their order, which loosens the ties among the rest. So that temperature is from a second Monte Carlo, on a larger sample that is shaped for the stiffness left there. It is only an estimate, and may be the temperature at which the order spreads across one of that sample's layers.", "The remaining notes are on the crystal's structure and ground state.", "Another structure of this formula, one from the Materials Project in space group P1 too but with its atoms arranged differently, lies 6 meV per atom below the crystal.", "The magnetic order is undecided, since the lowest states are too close to rank with confidence."]}, "run_times": {"this_property": ["r²SCAN+U single point, 26 runs (spin-polarised): from 9 s (16 atoms, 60 k-points) to 33 s (32 atoms, 30 k-points) on 16 vCPUs (AMD EPYC), summing to 11 min.", "UppASD, classical Heisenberg Monte Carlo temperature scan with the model's ground state and spin waves (6 spins and 16 couplings per cell, supercells of some thousands of spins): 30 s on 16 vCPUs (AMD EPYC).", "UppASD, classical Heisenberg Monte Carlo temperature scan on a larger sample (a supercell of some tens of thousands of spins): 2.3 min on 16 vCPUs (AMD EPYC).", "Together these used 3.6 vCPU-hours."]}}